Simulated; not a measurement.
{"formula": "RbNa2H3", "space_group": "Immm", "property": "spin–orbit splittings at the band edges", "method": {"name": "r²SCAN with spin–orbit coupling", "program": "dft", "known_error": "In our tests on 11 semiconductors with no atom heavier than tellurium, r²SCAN's split-off energies were typically 5% under the measured ones (in Carrier and Wei, arXiv:cond-mat/0403409), while its gaps are usually too narrow, and its spin splittings have had only one test against measurement (Sakano et al., arXiv:1205.3005)."}, "notes": ["The bands, and so the gap, were made self-consistent with spin–orbit coupling, with no atom moved.", "The crystal has an inversion, which with time reversal keeps every level twofold, so no band's spins are split.", "Coordinates of k are in the reciprocal axes of the conventional cell.", "The remaining notes are on the crystal's structure and ground state.", "The gap in r²SCAN is typically 20 to 30% too narrow, by our tests."], "values": {"r²SCAN_gap_without_the_coupling_eV": 3.54, "r²SCAN_gap_with_the_coupling_eV": 3.54, "valence_top_at": "Γ", "conduction_bottom_at": "zone-boundary point k = (0.5, 0, 0.5)", "valence_spin_splitting_meV": 0, "valence_spin_splitting_coefficient_α_eV_Å": 0, "conduction_spin_splitting_meV": 0, "conduction_spin_splitting_coefficient_α_eV_Å": 0}, "structure": {"cell": {"a": 3.874, "b": 4.756, "c": 11.942}, "sites": [["Rb", "2a", 0, 0, 0], ["Na", "4i", 0, 0, 0.3109], ["H", "2c", 0.5, 0.5, 0], ["H", "4j", 0.5, 0, 0.2051]], "relaxed_in": "r²SCAN", "starting_structure": "a calculated one, made by putting other elements into a structure from the Materials Project or the Crystallography Open Database and relaxing it with the learned potential PET-OMat"}, "ground_state": {"method": "r²SCAN", "program": "dft", "energy_above_hull_meV_per_atom": 14, "magnetic_order": "none"}, "notes_on_the_results": {"notes": ["Without the coupling, neither edge is a threefold level that lies clear of the other bands, so no split-off energy is given."]}, "run_times": {"this_property": ["r²SCAN+SOC single point with band energies (6 atoms, 80 k-points, with a search for the band edges over many further k-points): 9 s on 16 vCPUs (Intel Xeon)."]}}